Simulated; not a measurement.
{"formula": "VB", "space_group": "Cmcm", "property": "core-level shift in X-ray photoemission", "of": {"line": "V 2p", "reference": "vanadium, in space group 229"}, "method": {"name": "r²SCAN without spin–orbit coupling, with a core electron lifted to the Fermi level on one atom in a supercell of 48 atoms, and the valence electrons relaxed (ΔSCF). Our own script subtracts the reference crystal's result", "program": "VASP 6.6.1", "known_error": "In our tests on 43 lines of metals it missed the measured shifts by 0.3 eV on average, and Pd's and Pt's in intermetallics were about 0.6 too high."}, "notes": ["A positive shift is a higher binding energy than the reference's. The initial-state part is from the level's depth in the ground state, and the screening part is positive where the hole is screened less well than in the reference. Satellites, vibrations and surfaces are left out.", "The level's depth is from the crystal's own cell, and the screening part from two runs of the supercell with the same settings, with the hole and without. There the hole's atom is a species of its own, and the others may have softer PAW files.", "The reference was calculated at its measured structure."], "values": {"binding_energy_from_the_fermi_level_eV": 512.88, "binding_energy_shift_eV": 0.78, "initial_state_part_eV": 0.59, "screening_part_eV": 0.18, "counted_from": "the Fermi level", "reference_counted_from": "the Fermi level"}, "structure": {"cell": {"a": 3.031, "b": 8.004, "c": 2.957}, "sites": [["V", "4c", 0, 0.1476, 0.25], ["B", "4c", 0, 0.4373, 0.25]], "relaxed_in": "r²SCAN", "starting_structure": "a measured one from the Crystallography Open Database"}, "ground_state": {"method": "r²SCAN", "program": "our DFT code", "energy_above_hull_meV_per_atom": 0, "magnetic_order": "none"}, "run_times": {"this_property": ["VASP, r²SCAN ground state with its core levels, 2 runs: 14 s (1 atom, 25×25×25 k-mesh) and 1.9 min (4 atoms, 5,760 k-points) on 16 vCPUs (AMD EPYC).", "VASP, r²SCAN ΔSCF core-level binding energy from a ground state and a core-hole run, 2 runs: 2.9 min (27 atoms, 4×4×4 k-mesh) and 16 min (48 atoms, 72 k-points) on 16 vCPUs (AMD EPYC).", "Together these used 5.7 vCPU-hours.", "Its runs, timed or not, include those on its reference."]}}